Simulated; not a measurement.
{"title": "Electromigration barriers: the Ti adatom on reconstructed TiSi2(100)", "crystal": {"formula": "TiSi2", "structure": "C54", "space group": "Fddd (70)", "r²SCAN conventional cell's edges in Å, and its angles": [4.779, 8.228, 8.522, 90.0, 90.0, 90.0]}, "face": "A bare cut that is reconstructed in two of its own cells, with periods of 11.8 and 5.9 Å, at 88° and 0° to [0-11]. That is the lowest such form that was found, 0.06 J/m² under the relaxed ideal cut in r²SCAN, without spin. The learned potentials PET-MAD and PET-OMat, and our earlier runs of defects on this face, proposed such forms, and DFT relaxed the likely ones. A wider reconstruction, or another cut or composition, may be lower still. It has Si and Ti outermost.", "method": "Plane-wave PAW DFT, in a periodic slab of 144 atoms, 8.6 Å thick, with its lowest layers held, about 15 Å of vacuum and a dipole correction, at the perfect crystal's lattice at 0 K, with no spin–orbit coupling or zero-point energy. The learned potential PET-MAD proposed the starting structures, and gives none of the values. Structures and vibrations are r²SCAN's, without spin, with 0.25 eV of Gaussian smearing and k-points about 0.23 Å⁻¹ apart. Energies are single points on an interpolated mesh that is twice as fine, extrapolated from 0.15 eV of smearing to none, each with a search for lower electronic and magnetic states at 0.35 Å⁻¹. PBEsol and RPBE take those structures, scaled to their own volumes of the crystal. The smooth cutoff's middle is 360 eV in r²SCAN and 360 eV in the others. In our usual cell, of 96 sites, the defect came too near its own image, so the whole search was repeated in this wider one. Forms or routes that had seemed lower in a narrower cell were then tried in this one by DFT, where they fitted. The runs below include every cell's, and our tests of size began from the usual cells. The chemical potentials come from a bulk cell of 96 sites. The vibrations of form 2 were run separately, in 14 minutes on an H100, and aren't among its listed runs.", "lab_check": "This method missed its lab check. The main method differed from 11 measured barriers of a metal's own adatom, on faces of Al, Cu, Ir, Rh and W, by 22% on average (9 too high), and gave no value for 1 more. Our limit for passing is 20%. Vacancies, formation energies and compounds' faces are unchecked.", "our_tests": "In r²SCAN, on pure metals, larger slabs moved 47 defects' easiest barriers on average by 5% of their mean size (0.29 eV at most, and 8 by over 10%), their formation energies by 10% (0.22 eV, and 22), and 39 activation energies by 4% (0.28 eV, and 7). Denser k-points moved barriers and activation energies by under 1% on average, and δD's prefactor by up to twofold. Compounds' faces weren't tested so. A search can miss a lower form or route. ", "about": "As this defect travels it carries 1 Ti atom with it. A migration barrier is the highest saddle of the lowest route found on which the defect advances without end, over the lowest form that has the same atoms, which needn't lie on that route. How much it carries depends on its number too, so the activation energy adds its formation energy, with atoms taken from or given to the bulk. That is an effective energy at 300 °C, with the chemical potentials that the bulk's single defects set at the exact composition. δD is its number per area in equilibrium, with its vibrations' entropy, times its diffusion coefficient and an atom's volume, on a terrace with no steps or thermal expansion. Neither δD nor the activation energy is given where it forms for under 0.15 eV in this slab, since a face with so cheap a defect wouldn't stay in this form. Rates are from classical harmonic transition-state theory, with the forms in equilibrium with each other, and are poor for barriers under about 0.15 eV. All methods use r²SCAN's vibrations of all the free atoms, in which any mode under 0.8 THz counts as that, but for a saddle's unstable one. Diffusion is that of a walk on the listed hops. A hop with no prefactor of its own takes that of r²SCAN's limiting one, and a form with no vibrations of its own takes the entropy of r²SCAN's lowest. The walk's count of parallel paths can be threefold off. The temperatures stand for a working chip, an accelerated test and the hottest step in making its wiring, at zero pressure. The current's force isn't calculated here. Lengths are in Å, volumes in Å³, charges in e and moments in μB. Bader charges are rough, and are left out where the program found their basins unstable. In r²SCAN the Ti adatom on (100) rests at 0 K as Ti on Si's site and Si adatom, which is 0.27 eV lower, and its barrier counts from there.", "search": {"about": "The potential tried the extra atom's hops, alone and in exchange with a neighbour. The defect could have at most two further misplaced atoms or empty sites, within about 5 Å, and no deeper than 1.6 Å, not counting any rise of the reconstruction. That width left out its displaced neighbours. It sought no saddle over 7 eV. r²SCAN screened the likely hops by single points, and refined the lowest routes by climbing-image elastic bands.", "on the potential": {"forms": 91, "elastic bands": 2608}, "in r²SCAN": {"single points": 72, "relaxations": 31, "elastic bands": 23}}, "supercell": [[11.4295, -11.8382, 0.0], [12.0536, 5.9191, 0.0], [0.0, 0.0, 23.0]], "top layers of the clean face, in r²SCAN": {"Si": {"mean Bader charge": -0.56, "mean moment": 0.0}, "Ti": {"mean Bader charge": 1.25, "mean moment": 0.0}}, "forms, with energies over each method's lowest": [{"form": 1, "energy, eV": {"r²SCAN": 0.0, "PBEsol": 0.0, "RPBE": 0.0}, "in r²SCAN": {"parts": [{"part": "Ti on Si's site", "site's depth under the top": 0.7, "neighbours": {"Si": "1 at 2.48, 1 at 2.52, 1 at 2.53, 1 at 2.60, 1 at 2.69, 1 at 2.76", "Ti": "1 at 2.81, 1 at 3.00"}, "Bader charge": 1.18}, {"part": "Si adatom", "height over the top": 0.78, "straight beneath": "Si, 9.4 down", "neighbours": {"Si": "1 at 2.42, 1 at 2.49", "Ti": "1 at 2.53, 1 at 2.59, 1 at 2.79"}, "Bader charge": -0.65}], "the parts' distances from each other, from an antisite's lattice site": [2.3], "other atoms far off any site, with that distance": [["Si", 1.41], ["Ti", 0.91], ["Si", 0.84], ["Si", 0.73], ["Si", 0.64]], "structure": {"elements, in order": "Si36Ti18Si60Ti31", "positions": [[2.0328, 0.9618, 6.5], [7.9556, 0.9618, 6.5], [15.5275, -6.8809, 6.5], [21.4503, -6.8809, 6.5], [15.4235, -9.8404, 7.6947], [9.9168, 1.9978, 7.6947], [13.5663, -7.9169, 7.6947], [8.0596, 3.9213, 7.6947], [16.5277, -7.9169, 8.8893], [11.021, 3.9213, 8.8893], [12.4621, -9.8404, 8.8893], [6.9554, 1.9978, 8.8893], [13.6703, -4.9573, 6.5], [19.5931, -4.9573, 6.5], [15.7355, -0.9618, 6.5], [9.6047, -6.8809, 6.5], [15.6315, -3.9213, 7.6947], [9.5007, -9.8404, 7.6947], [13.7743, -1.9978, 7.6947], [7.6435, -7.9169, 7.6947], [16.7357, -1.9978, 8.8893], [10.6049, -7.9169, 8.8893], [12.6701, -3.9213, 8.8893], [18.5929, -3.9213, 8.8893], [13.8783, 0.9618, 6.5], [7.7476, -4.9573, 6.5], [3.89, -0.9618, 6.5], [9.8128, -0.9618, 6.5], [3.786, -3.9213, 7.6947], [9.7088, -3.9213, 7.6947], [1.9288, -1.9978, 7.6947], [7.8516, -1.9978, 7.6947], [4.8902, -1.9978, 8.8893], [10.813, -1.9978, 8.8893], [12.8781, 1.9978, 8.8893], [6.7474, -3.9213, 8.8893], [11.5335, -8.8786, 6.5], [6.0268, 2.9596, 6.5], [0.0, 0.0, 7.6947], [5.9228, 0.0, 7.6947], [2.9614, 0.0, 8.8893], [8.8842, 0.0, 8.8893], [11.7415, -2.9595, 6.5], [17.6643, -2.9595, 6.5], [11.6375, -5.9191, 7.6947], [17.5603, -5.9191, 7.6947], [14.5989, -5.9191, 8.8893], [20.5217, -5.9191, 8.8893], [11.9495, 2.9596, 6.5], [5.8188, -2.9595, 6.5], [11.8455, 0.0, 7.6947], [5.7148, -5.9191, 7.6947], [14.8069, 0.0, 8.8893], [8.6762, -5.9191, 8.8893], [12.5559, -6.8637, 10.0948], [18.4574, -6.8848, 10.0514], [4.9895, 0.9675, 10.0592], [10.9123, 0.9213, 10.0698], [2.0282, 0.9474, 11.2886], [7.9563, 0.9591, 11.277], [15.5511, -6.8657, 11.2795], [10.0774, 4.8532, 11.2908], [15.3531, -9.7786, 12.4655], [9.9635, 1.9259, 12.3394], [13.4759, -7.8293, 12.5769], [19.4776, -7.85, 12.3264], [16.5125, -8.0167, 13.6648], [8.9938, 3.0591, 14.3783], [12.6359, -10.1146, 13.7467], [7.0373, 2.0081, 13.6407], [12.8661, -6.7097, 14.9582], [18.7853, -5.4232, 15.2249], [4.9883, 1.4718, 14.9163], [11.0274, 0.1292, 15.1214], [12.7874, -0.9604, 10.0797], [18.6813, -0.9549, 10.0594], [16.6552, -4.939, 10.0891], [22.5443, -4.9625, 10.0775], [13.7387, -4.977, 11.3315], [19.6617, -5.015, 11.2719], [15.7744, -0.9221, 11.3231], [9.7321, -6.9393, 11.3634], [15.6125, -3.8381, 12.4908], [9.5272, -9.8486, 12.5605], [13.7229, -1.9736, 12.6474], [7.7548, -7.8067, 12.3694], [16.8135, -2.0304, 13.7961], [13.0296, -4.3926, 14.0109], [18.8185, -3.8693, 13.4528], [13.0516, -1.0443, 14.9991], [16.7282, -4.4965, 14.8262], [22.6638, -4.9481, 14.8301], [0.9341, -0.9629, 10.0711], [6.8127, -0.9492, 10.0267], [4.8007, -4.9372, 10.0933], [10.703, -4.9461, 10.0675], [13.8917, 0.9236, 11.346], [7.749, -4.9328, 11.2637], [3.8274, -0.9323, 11.2924], [9.9152, -1.0409, 11.351], [3.647, -3.7962, 12.4835], [9.7308, -3.8092, 12.2991], [13.8711, 3.937, 12.5726], [7.8137, -1.8067, 12.3186], [4.8987, -1.9054, 13.782], [8.72, -2.7331, 14.4128], [13.0729, 1.2812, 14.5755], [6.8325, -3.7874, 13.606], [0.9553, -0.765, 14.8215], [6.6319, -0.2058, 14.9626], [4.7469, -4.2826, 14.638], [10.9101, -5.3922, 15.0899], [7.6962, 10.4768, 14.696], [9.8044, 10.7501, 15.8508], [14.4712, -8.8574, 10.0785], [8.9886, 2.9385, 10.0462], [11.5541, -8.9121, 11.2793], [6.0209, 2.9438, 11.329], [11.3936, -11.8689, 12.4544], [5.8769, 0.0583, 12.4339], [3.0989, 0.0297, 13.6922], [8.9282, -0.0283, 13.7306], [14.4049, -8.7848, 14.7852], [11.5569, 3.1565, 13.9886], [14.7033, -2.9377, 10.1016], [8.5826, -8.8746, 10.0838], [11.8173, -2.9766, 11.2633], [17.7067, -2.9339, 11.3453], [11.6435, -5.7954, 12.4974], [17.5981, -5.9146, 12.5462], [14.9131, -5.9494, 13.6974], [20.6086, -6.0672, 13.6388], [14.7545, -2.9137, 14.8609], [10.957, -8.1585, 14.033], [2.8467, -2.9498, 10.0887], [8.7609, -2.9337, 10.05], [11.9709, 2.9223, 11.2088], [5.7955, -2.9084, 11.3384], [11.8693, 0.0133, 12.5575], [5.7778, -5.872, 12.6278], [15.051, -0.0157, 13.7379], [8.7715, -5.7506, 13.6243], [2.6871, -2.7754, 14.8121], [11.2256, -2.7459, 14.1433], [9.2434, 8.4166, 15.044]]}}}, {"form": 2, "energy, eV": {"r²SCAN": 0.04, "PBEsol": 0.0, "RPBE": 0.01}, "in r²SCAN": {"parts": [{"part": "Ti on Si's site", "site's depth under the top": 0.7, "moment": 0.12}, {"part": "Si adatom", "height over the top": 0.5, "straight beneath": "no atom", "neighbours": {"Si": "1 at 2.35, 2 at 2.41", "Ti": "1 at 2.69, 1 at 2.79"}}], "the parts' distances from each other, from an antisite's lattice site": [4.49], "other atoms far off any site, with that distance": [["Si", 1.13], ["Si", 1.1], ["Si", 1.09], ["Si", 0.7], ["Ti", 0.63]], "its vibrations' entropy over form 1's, in k": -2.2, "its share of these defects at 300 °C": 0.05}}, {"form": 3, "energy, eV": {"r²SCAN": 0.19, "PBEsol": 0.17, "RPBE": 0.13}, "in r²SCAN": {"parts": [{"part": "Ti on Si's site", "site's depth under the top": 0.7}, {"part": "Si adatom", "height over the top": 0.81, "straight beneath": "Si, 9.4 down", "neighbours": {"Si": "2 at 2.46", "Ti": "1 at 2.52, 1 at 2.56, 1 at 2.75"}}], "the parts' distances from each other, from an antisite's lattice site": [2.43], "other atoms far off any site, with that distance": [["Si", 1.13], ["Si", 0.97], ["Si", 0.96], ["Si", 0.92], ["Si"], ["Ti", 0.71], ["Ti", 0.61], ["Si", 0.61]], "its vibrations' entropy over form 1's, in k": -1.0, "its share of these defects at 300 °C": 0.01}}, {"form": 4, "energy, eV": {"r²SCAN": 0.27, "PBEsol": 0.25, "RPBE": 0.24}, "in r²SCAN": {"parts": [{"part": "Ti adatom", "height over the top": -0.03, "straight beneath": "Si, 2.6 down", "neighbours": {"Si": "1 at 2.46, 1 at 2.47, 1 at 2.57, 2 at 2.77, 1 at 3.07", "Ti": "1 at 2.58, 1 at 2.80"}}], "other atoms far off any site, with that distance": [["Si", 0.92], ["Si", 0.86], ["Si"], ["Si", 0.64]]}}, {"form": 5, "energy, eV": {"r²SCAN": 0.38, "PBEsol": 0.26, "RPBE": 0.31}, "in r²SCAN": {"parts": [{"part": "Ti adatom", "height over the top": -0.29, "straight beneath": "no atom", "neighbours": {"Si": "1 at 2.42, 1 at 2.50, 1 at 2.53, 1 at 2.58, 1 at 2.67, 1 at 2.95"}}], "other atoms far off any site, with that distance": [["Si", 1.84], ["Si", 1.13], ["Ti", 0.8]]}}, {"form": 6, "energy, eV": {"r²SCAN": 0.49, "PBEsol": 0.59, "RPBE": 0.47}, "in r²SCAN": {"parts": [{"part": "Ti adatom", "height over the top": -0.42, "straight beneath": "no atom", "neighbours": {"Si": "1 at 2.42, 1 at 2.45, 1 at 2.50, 1 at 2.52, 1 at 2.64, 1 at 2.81", "Ti": "1 at 3.03"}}], "other atoms far off any site, with that distance": [["Si", 0.67]]}}, {"form": 7, "energy, eV": {"r²SCAN": 0.53, "PBEsol": 0.48, "RPBE": 0.46}, "in r²SCAN": {"parts": [{"part": "Ti adatom", "height over the top": -0.35, "straight beneath": "no atom", "neighbours": {"Si": "1 at 2.44, 2 at 2.49, 1 at 2.56, 1 at 2.65, 1 at 3.06"}}], "other atoms far off any site, with that distance": [["Si", 1.12], ["Ti"], ["Si", 0.61]]}}, {"form": 8, "energy, eV": {"r²SCAN": 0.54, "PBEsol": 0.47, "RPBE": 0.46}, "in r²SCAN": {"parts": [{"part": "Ti adatom", "height over the top": -0.36, "straight beneath": "no atom", "neighbours": {"Si": "1 at 2.46, 2 at 2.49, 1 at 2.55, 1 at 2.61", "Ti": "1 at 3.10"}, "moment": 0.12}], "other atoms far off any site, with that distance": [["Si", 1.13], ["Si", 0.87], ["Ti", 0.82]]}}, {"form": 9, "energy, eV": {"PBEsol": 0.82, "RPBE": 0.68}, "in r²SCAN": {"parts": [{"part": "Ti adatom", "height over the top": 0.73, "straight beneath": "no atom", "neighbours": {"Si": "1 at 2.47, 1 at 2.57, 1 at 2.59, 1 at 2.61, 1 at 2.67, 1 at 2.73"}}]}}, {"form": 10, "energy, eV": {"r²SCAN": 0.82, "PBEsol": 0.82, "RPBE": 0.73}, "in r²SCAN": {"parts": [{"part": "Ti on Si's site", "site's depth under the top": 0.1, "moment": -0.63}, {"part": "Si adatom", "straight beneath": "no atom", "neighbours": {"Si": "1 at 2.42, 1 at 2.53", "Ti": "1 at 2.47, 1 at 2.55, 1 at 2.72"}}], "the parts' distances from each other, from an antisite's lattice site": [2.51]}}, {"form": 11, "energy, eV": {"r²SCAN": 0.82, "PBEsol": 0.83, "RPBE": 0.71}, "in r²SCAN": {"parts": [{"part": "Ti adatom", "straight beneath": "no atom", "neighbours": {"Si": "1 at 2.49, 2 at 2.51, 1 at 2.60, 1 at 2.65"}}]}}, {"form": 12, "energy, eV": {"r²SCAN": 0.92, "PBEsol": 0.92, "RPBE": 0.8}, "in r²SCAN": {"parts": [{"part": "Ti adatom", "height over the top": 0.56, "straight beneath": "no atom", "neighbours": {"Si": "1 at 2.43, 2 at 2.47, 1 at 2.63", "Ti": "1 at 2.74"}, "moment": -0.62}], "other atoms far off any site, with that distance": [["Si", 0.93]]}}], "hops, with energies likewise": [{"hop": 1, "from form": 6, "to form": 7, "moves": ["Si goes 1.04 Å, from Si's site to off the sites", "Ti goes 0.78 Å"], "saddle, eV": {"r²SCAN": 0.56, "PBEsol": 0.57, "RPBE": 0.51}, "note": "To within 0.15 Å, its saddle is also that of hop 2, and they share its rate in the diffusion."}, {"hop": 2, "from form": 8, "to form": 6, "moves": ["Si goes 1.04 Å, from off the sites to Si's site", "Ti goes 0.85 Å", "Si goes 0.85 Å, from off the sites to Si's site"], "saddle, eV": {"r²SCAN": 0.56, "PBEsol": 0.57, "RPBE": 0.51}, "note": "To within 0.15 Å, its saddle is also that of hop 1, and they share its rate in the diffusion."}, {"hop": 3, "from form": 5, "to form": 7, "moves": ["Si goes 2.19 Å, from off the sites to Si's site"], "saddle, eV": {"r²SCAN": 0.71, "PBEsol": 0.6, "RPBE": 0.6}, "note": "To within 0.15 Å, its saddle is also that of hop 4, and they share its rate in the diffusion."}, {"hop": 4, "from form": 8, "to form": 5, "moves": ["Si goes 2.15 Å, from Si's site to off the sites"], "saddle, eV": {"r²SCAN": 0.71, "PBEsol": 0.6, "RPBE": 0.6}, "note": "To within 0.15 Å, its saddle is also that of hop 3, and they share its rate in the diffusion."}, {"hop": 5, "from form": 5, "to form": 6, "moves": ["Si goes 2.26 Å, from off the sites to Si's site", "Si goes 1.04 Å, from off the sites to Si's site"], "saddle, eV": {"r²SCAN": 0.74, "PBEsol": 0.65, "RPBE": 0.65}}, {"hop": 6, "from form": 5, "to form": 10, "moves": ["Ti goes 1.55 Å, from off the sites to Si's site", "Si goes 1.32 Å, from off the sites to Si's site"], "saddle, eV": {"r²SCAN": 0.93, "PBEsol": 0.93, "RPBE": 0.84}}, {"hop": 7, "from form": 6, "to form": 11, "moves": ["Ti goes 1.4 Å", "Si goes 1.02 Å"], "saddle, eV": {"r²SCAN": 1.08, "PBEsol": 1.12, "RPBE": 0.97}, "note": "To within 0.15 Å, its saddle is also that of hop 8, and they share its rate in the diffusion."}, {"hop": 8, "from form": 9, "to form": 6, "moves": ["Ti goes 1.53 Å", "Si goes 1.12 Å"], "saddle, eV": {"r²SCAN": 1.08, "PBEsol": 1.12, "RPBE": 0.97}, "note": "To within 0.15 Å, its saddle is also that of hop 7, and they share its rate in the diffusion."}, {"hop": 9, "from form": 11, "to form": 12, "moves": ["Ti goes 2.01 Å"], "saddle, eV": {"r²SCAN": 1.1, "PBEsol": 1.06, "RPBE": 0.97}, "note": "To within 0.15 Å, its saddle is also that of hop 10, and they share its rate in the diffusion."}, {"hop": 10, "from form": 12, "to form": 9, "moves": ["Ti goes 1.8 Å", "Si goes 1.35 Å, from off the sites to Si's site"], "saddle, eV": {"r²SCAN": 1.1, "PBEsol": 1.06, "RPBE": 0.97}, "note": "To within 0.15 Å, its saddle is also that of hop 9, and they share its rate in the diffusion."}, {"hop": 11, "from form": 12, "to form": 10, "moves": ["Si goes 2.51 Å", "Ti goes 2.14 Å, from off the sites to Si's site"], "saddle, eV": {"r²SCAN": 1.41, "PBEsol": 1.48, "RPBE": 1.34}, "r²SCAN Vineyard prefactor from form 1, THz": 150.0}], "directions": {"along [0-11]": {"the hops in one period of r²SCAN's route, each in some orientation and sense": [11, 6, 5, 7, 9], "limiting hop": {"r²SCAN": 11, "PBEsol": 11, "RPBE": 11}, "migration barrier, eV": {"r²SCAN": 1.41, "PBEsol": 1.48, "RPBE": 1.34, "spread": "0.14 eV, or 10% of their mean size"}, "form 1 isn't on this route, whose barrier from its own lowest form is, in eV": {"r²SCAN": 1.03, "PBEsol": 1.22, "RPBE": 1.04}, "each method's limiting saddle over the plain Ti adatom on (100), eV": {"r²SCAN": 1.15, "PBEsol": 1.23, "RPBE": 1.1}, "activation energy, with its formation, eV": {"r²SCAN": 2.13, "PBEsol": 2.24, "RPBE": 2.11, "spread": "0.13 eV, or 6% of their mean size"}, "rates": {"r²SCAN unstable mode, i THz": 1.6, "r²SCAN Vineyard prefactor from form 1, in the fixed cell, THz": 150.0, "log10 of the passages over one such saddle each way, per second, over the number of defects in the lowest form": {"100 °C": {"r²SCAN": -4.9, "PBEsol": -5.8, "RPBE": -4.0, "spread": 1.8}, "300 °C": {"r²SCAN": 1.7, "PBEsol": 1.2, "RPBE": 2.4, "spread": 1.2}, "400 °C": {"r²SCAN": 3.6, "PBEsol": 3.1, "RPBE": 4.1, "spread": 1.0}}}, "log10 of the defect's own diffusion coefficient at 300 °C, in cm²/s": {"r²SCAN": -12.7, "PBEsol": -13.4, "RPBE": -12.1}, "log10 of δD, in cm³/s": {"100 °C": {"r²SCAN": -38.7, "PBEsol": -39.8, "RPBE": -38.2, "spread": 1.6}, "300 °C": {"r²SCAN": -28.6, "PBEsol": -29.3, "RPBE": -28.3, "spread": 1.0}, "400 °C": {"r²SCAN": -25.8, "PBEsol": -26.3, "RPBE": -25.5, "spread": 0.8}}, "limiting saddle, in r²SCAN": {"moving atoms": [{"element": "Si", "off the straight line": 0.3, "neighbours": {"Si": "1 at 2.33, 1 at 2.38", "Ti": "1 at 2.53, 1 at 2.70, 1 at 2.99"}, "Bader charge": -0.52}, {"element": "Ti", "off the straight line": 0.13, "neighbours": {"Si": "3 at 2.53", "Ti": "1 at 2.58"}, "Bader charge": 0.98, "moment": 1.17}], "structure": {"elements, in order": "Si36Ti18Si60Ti31", "positions": [[2.0328, 0.9618, 6.5], [7.9556, 0.9618, 6.5], [15.5275, -6.8809, 6.5], [21.4503, -6.8809, 6.5], [15.4235, -9.8404, 7.6947], [9.9168, 1.9978, 7.6947], [13.5663, -7.9169, 7.6947], [8.0596, 3.9213, 7.6947], [16.5277, -7.9169, 8.8893], [11.021, 3.9213, 8.8893], [12.4621, -9.8404, 8.8893], [6.9554, 1.9978, 8.8893], [13.6703, -4.9573, 6.5], [19.5931, -4.9573, 6.5], [15.7355, -0.9618, 6.5], [9.6047, -6.8809, 6.5], [15.6315, -3.9213, 7.6947], [9.5007, -9.8404, 7.6947], [13.7743, -1.9978, 7.6947], [7.6435, -7.9169, 7.6947], [16.7357, -1.9978, 8.8893], [10.6049, -7.9169, 8.8893], [12.6701, -3.9213, 8.8893], [18.5929, -3.9213, 8.8893], [13.8783, 0.9618, 6.5], [7.7476, -4.9573, 6.5], [3.89, -0.9618, 6.5], [9.8128, -0.9618, 6.5], [3.786, -3.9213, 7.6947], [9.7088, -3.9213, 7.6947], [1.9288, -1.9978, 7.6947], [7.8516, -1.9978, 7.6947], [4.8902, -1.9978, 8.8893], [10.813, -1.9978, 8.8893], [12.8781, 1.9978, 8.8893], [6.7474, -3.9213, 8.8893], [11.5335, -8.8786, 6.5], [6.0268, 2.9596, 6.5], [0.0, 0.0, 7.6947], [5.9228, 0.0, 7.6947], [2.9614, 0.0, 8.8893], [8.8842, 0.0, 8.8893], [11.7415, -2.9595, 6.5], [17.6643, -2.9595, 6.5], [11.6375, -5.9191, 7.6947], [17.5603, -5.9191, 7.6947], [14.5989, -5.9191, 8.8893], [20.5217, -5.9191, 8.8893], [11.9495, 2.9596, 6.5], [5.8188, -2.9595, 6.5], [11.8455, 0.0, 7.6947], [5.7148, -5.9191, 7.6947], [14.8069, 0.0, 8.8893], [8.6762, -5.9191, 8.8893], [12.5781, -6.872, 10.093], [18.461, -6.871, 10.037], [5.0131, 0.9695, 10.0964], [10.9073, 0.9561, 10.0569], [2.0705, 0.9454, 11.3538], [7.9598, 0.9581, 11.2594], [15.5139, -6.8612, 11.2988], [10.1166, 4.8458, 11.3799], [15.383, -9.7538, 12.5423], [9.9575, 2.0036, 12.3257], [13.5039, -7.8703, 12.6006], [19.4792, -7.784, 12.3705], [16.6178, -7.8776, 13.7643], [8.9677, 2.9555, 14.4723], [12.6455, -10.4337, 14.3592], [6.9862, 2.1, 13.5772], [12.8593, -6.8313, 14.9673], [18.1905, -6.2196, 14.9539], [5.0229, 1.4594, 15.0267], [11.0489, 0.2876, 15.0758], [12.7789, -0.9566, 10.0824], [18.6767, -0.9661, 10.0325], [16.641, -4.9434, 10.0648], [22.5445, -4.9835, 10.0811], [13.6954, -4.9646, 11.3344], [19.6275, -4.9478, 11.272], [15.7171, -0.9461, 11.2933], [9.7112, -6.9841, 11.3628], [15.5759, -3.8306, 12.4921], [9.5457, -9.8628, 12.3798], [13.7082, -1.9584, 12.6042], [7.6413, -7.776, 12.3365], [16.7901, -2.033, 13.6762], [8.5655, -8.7338, 14.4038], [12.8901, -4.526, 14.3243], [18.7099, -3.8978, 13.6274], [13.0516, -0.9121, 14.9608], [6.4752, -6.0567, 14.9866], [16.7011, -4.4018, 14.9126], [22.6607, -5.6383, 15.0732], [0.9377, -0.9448, 10.0933], [6.8281, -0.9638, 10.0313], [4.7989, -4.9663, 10.0664], [10.6969, -4.9822, 10.0873], [13.8889, 0.9386, 11.3174], [7.785, -4.9678, 11.2884], [3.8929, -0.9317, 11.3036], [9.917, -1.0305, 11.3005], [3.7195, -3.8994, 12.4501], [9.7444, -3.9409, 12.399], [13.9304, 3.947, 12.613], [7.857, -1.8318, 12.3183], [4.9299, -2.15, 13.4811], [8.7297, -2.6085, 14.4545], [13.1338, 1.4368, 14.3099], [6.9424, -3.9237, 13.6538], [1.1723, -0.9246, 14.9409], [5.1348, -0.8811, 15.4231], [4.8858, -4.3872, 14.9352], [10.8539, -5.6359, 15.0863], [14.4918, -8.8681, 10.0977], [8.9789, 2.9729, 10.0592], [11.5851, -8.9179, 11.2531], [6.0264, 2.9867, 11.3446], [11.4319, -11.7952, 12.5196], [5.9421, 0.0325, 12.597], [3.21, 0.002, 13.7546], [9.0237, -0.0058, 13.5957], [14.4757, -8.776, 14.8056], [11.5131, 3.3362, 14.0015], [14.6877, -2.9416, 10.0839], [8.5761, -8.8734, 10.0613], [11.7746, -2.9861, 11.2536], [17.678, -2.9478, 11.3307], [11.6477, -5.8676, 12.5172], [17.5602, -5.8405, 12.4175], [14.8827, -5.9093, 13.7271], [20.5448, -5.9441, 13.7277], [14.6813, -2.8717, 14.8044], [11.1078, -8.4758, 14.0192], [2.8428, -2.9415, 10.0909], [8.7823, -2.9612, 10.0641], [12.0058, 2.9292, 11.2464], [5.859, -2.9856, 11.3065], [11.8436, 0.0651, 12.5175], [5.7126, -5.8755, 12.4418], [15.1095, -0.005, 13.7602], [8.7446, -5.9851, 13.7282], [2.9131, -2.8015, 14.8368], [11.3187, -2.6056, 14.0256], [7.2892, 0.4377, 15.4587]]}}}, "across [0-11]": "The search found no route that advances without end."}, "in a cell of 96 sites, which isn't used": {"effective formation energy, eV": {"r²SCAN": 0.79, "PBEsol": 0.84, "RPBE": 0.84}, "migration barrier, eV": {"along [0-11]": {"r²SCAN": 1.28, "PBEsol": 1.35, "RPBE": 1.21}}}, "for reference, copper's adatom on (111), calculated alike": {"migration barrier, eV": {"r²SCAN": 0.05, "PBEsol": 0.05, "RPBE": 0.05}, "activation energy, with its formation, eV": {"r²SCAN": 0.94, "PBEsol": 0.99}}, "doubts": ["Some of these results are doubtful; see the notes after them."], "notes_on_the_results": {"doubts": ["The potential's search left paths untried or unsettled that might be lower.", "On the potential it also had a lower form that was too wide, deep or tangled to be followed.", "A repeat in a wider cell, of 192 sites, isn't used, since it lacks a barrier, in some direction or method, that this one has.", "The search found other magnetic states, lower by up to 0.12 eV in r²SCAN. Their energies are used, but their structures weren't relaxed again. r²SCAN tends to overstate metals' magnetism.", "In r²SCAN the Si adatom on (100) forms for under 0.15 eV, so in equilibrium this face wouldn't stay in this form.", "In r²SCAN the Si vacancy on (100) forms for under 0.15 eV, so in equilibrium this face wouldn't stay in this form.", "In r²SCAN the Ti vacancy on (100) forms for under 0.15 eV, so in equilibrium this face wouldn't stay in this form."]}, "run_times": ["r²SCAN relaxation of the crystal, and its stresses in each functional, in the DFT code (6 atoms): 114 s on 16 vCPUs (AMD EPYC).", "r²SCAN relaxation of the clean face in the DFT code (48 atoms): 23 s on 16 vCPUs (AMD EPYC).", "r²SCAN relaxation, 67 runs (96 to 192 atoms): 9 to 32 s each on one H100.", "r²SCAN single point, with a search for lower electronic states, in the DFT code, 48 runs (96 to 192 atoms): 31 to 99 s each on one H100.", "PBEsol single point, with a search for lower electronic states, in the DFT code, 51 runs (96 to 193 atoms): 13 to 39 s each on one H100.", "RPBE single point, with a search for lower electronic states, in the DFT code, 51 runs (96 to 193 atoms): 13 to 38 s each on one H100.", "r²SCAN vibrations in the DFT code, 2 runs (96 to 144 atoms): 180 to 260 s each on one H100.", "search for forms and paths on a learned potential, 3 runs (97 to 193 atoms): 6,042 to 20,552 s each on 16 vCPUs (AMD EPYC 9755, Intel Xeon).", "r²SCAN single points on proposed structures in the DFT code, 24 runs (97 to 145 atoms): 7 to 26 s each on one H100.", "r²SCAN climbing-image elastic band in the DFT code, 45 runs (97 to 145 atoms): 21 to 86 s each on one H100.", "r²SCAN vibrations, for some of the atoms, in the DFT code, 26 runs (97 to 145 atoms): 98 to 154 s each on one H100.", "search for forms and paths on a learned potential (145 atoms): 10,610 s on 32 vCPUs (AMD EPYC 9755)."]}